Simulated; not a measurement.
{"formula": "BaSr2MnSe4", "space_group": "Cmcm", "property": "phonon spectrum", "method": {"name": "harmonic phonons by finite displacements in r²SCAN+rVV10", "program": "Our DFT code for the forces and phonopy 4.13 for the interpolation, with our own scripts for the force constants and sums", "known_error": "In our tests of r²SCAN, 11 of 136 crystals with a measured structure had an imaginary mode, and in 7 crystals whose lowest mode was at 20i to 73i cm⁻¹, VASP's lay within 9 cm⁻¹ of it."}, "notes": ["The force constants are from frozen waves at 8 distinct wavevectors, on a superlattice that is at least 8 Å across.", "Its magnetic state has less symmetry than its space group, as has any distortion that comes with it, which can split modes, and where it makes two kinds of one named point, the softer is listed.", "The LO–TO splitting is from Born charges and ε∞ found by perturbation theory in our DFT code with PBEsol+U, on the crystal as relaxed in PBEsol+U, with a U of 3.9 eV on Mn, so the longitudinal modes and the highest frequency are less sure than the rest.", "The optical frequencies at Γ are without the shift of the longitudinal modes.", "The zone's boundary is listed only where a wave doubles the cell.", "The dispersion's lines are in the reciprocal axes of the conventional cell, and run from Γ up to the wave that doubles the primitive cell. A point with * is interpolated, which is least sure for the lowest branches, and can make a real mode imaginary. At ζ = 0 the longitudinal modes have their shift for that direction. On a superlattice under 10 Å across, a low mode with * can be off by half or more, as one was in our test of HfVGe. The moments make some equivalent directions unlike. Each line is only one of those, and its indices don't say which.", "A negative frequency is an imaginary one.", "Wavevectors q are in the reciprocal axes of the conventional cell. After ≡ comes the shortest equivalent one.", "The remaining notes are on the crystal's structure and ground state.", "Without a U, the gap in r²SCAN+rVV10 of a compound with moments on an open d shell can be several times too narrow.", "r²SCAN+rVV10 can choose the wrong magnetic order, or give one to a crystal that really has none."], "caution": "Some of these results are doubtful; see the notes after them.", "structure": {"cell": {"a": 4.357, "b": 14.578, "c": 15.095}, "sites": [["Ba", "4c", 0, 0.1129, 0.25], ["Sr", "8f", 0, 0.3686, 0.0522], ["Mn", "4c", 0, 0.8424, 0.25], ["Se", "4a", 0, 0, 0], ["Se", "4c", 0, 0.4371, 0.25], ["Se", "8f", 0, 0.2688, 0.6249]], "relaxed_in": "r²SCAN+rVV10", "starting_structure": "a calculated one from the Alexandria database"}, "values": {"has_imaginary_modes": true, "most_imaginary_frequency_cm-1": -37, "most_imaginary_at": "Γ", "highest_frequency_cm-1": 252, "optical_frequencies_at_gamma_cm-1": [-37, 39, 44, 49, 49, 52, 53, 72, 80, 82, 85, 87, 89, 90, 97, 99, 99, 102, 104, 110, 111, 116, 120, 120, 124, 126, 126, 129, 147, 148, 152, 154, 161, 161, 167, 167, 172, 175, 182, 191, 191, 229, 239, 242, 243], "highest_longitudinal_frequency_at_gamma_cm-1": 252, "frequencies_at_zone_boundary_cm-1": {"q = (1, 0, 0) ≡ (0, 1, 0)": [-35, 24, 26, 47, 50, 52, 58, 58, 60, 62, 65, 68, 69, 81, 82, 84, 85, 93, 98, 100, 103, 104, 105, 112, 121, 121, 122, 123, 125, 128, 128, 141, 143, 145, 159, 162, 168, 168, 172, 177, 180, 191, 191, 195, 232, 240, 242, 249], "q = (1/2, 1/2, 0)": [-35, 13, 45, 57, 66, 70, 72, 74, 76, 84, 85, 89, 90, 93, 96, 97, 97, 103, 108, 109, 111, 112, 113, 114, 119, 125, 127, 128, 130, 132, 135, 135, 142, 147, 153, 157, 169, 170, 176, 178, 181, 182, 192, 193, 224, 225, 232, 232], "q = (1, 0, 1/2) ≡ (0, 1, 1/2)": [-26, -26, 48, 48, 51, 51, 57, 57, 62, 62, 64, 64, 73, 73, 85, 85, 91, 91, 93, 93, 106, 106, 109, 109, 111, 111, 123, 123, 131, 131, 140, 140, 146, 146, 160, 160, 168, 168, 171, 171, 190, 190, 191, 191, 237, 237, 244, 244], "q = (1/2, 1/2, 1/2)": [-26, -26, 52, 52, 68, 68, 74, 74, 83, 83, 83, 83, 94, 94, 96, 96, 99, 99, 106, 106, 109, 109, 117, 117, 122, 122, 129, 129, 132, 132, 134, 134, 144, 144, 154, 154, 169, 169, 177, 177, 182, 182, 192, 192, 224, 224, 232, 232], "q = (0, 0, 1/2)": [-2, -2, 24, 24, 36, 36, 39, 39, 64, 64, 74, 74, 81, 81, 86, 86, 93, 93, 98, 98, 107, 107, 108, 108, 116, 116, 125, 125, 128, 128, 140, 140, 151, 151, 160, 160, 167, 167, 169, 169, 184, 184, 191, 191, 240, 240, 245, 245]}, "dispersion_cm-1": {"(ζ, 0, 0)": {"ζ = 0": [-37, 0, 0, 0, 39, 44, 49, 49, 52, 53, 73, 79, 82, 85, 87, 89, 90, 97, 99, 99, 102, 104, 111, 116, 120, 120, 120, 124, 126, 126, 129, 147, 148, 152, 154, 161, 161, 167, 172, 175, 181, 182, 191, 221, 229, 239, 242, 243], "ζ = 1/2*": [-35, 13, 44, 57, 69, 69, 71, 75, 78, 79, 87, 88, 89, 89, 96, 98, 101, 105, 105, 108, 111, 112, 114, 115, 120, 125, 126, 129, 129, 132, 133, 136, 142, 147, 153, 157, 169, 170, 176, 178, 179, 183, 192, 193, 224, 225, 231, 233], "ζ = 1": [-35, 24, 26, 47, 50, 52, 58, 58, 60, 62, 65, 68, 69, 81, 82, 84, 85, 93, 98, 100, 103, 104, 105, 112, 121, 121, 122, 123, 125, 128, 128, 141, 143, 145, 159, 162, 168, 168, 172, 177, 180, 191, 191, 195, 232, 240, 242, 249]}, "(0, ζ, 0)": {"ζ = 0": [-37, 0, 0, 0, 42, 44, 49, 49, 52, 53, 72, 80, 82, 85, 87, 89, 90, 97, 99, 101, 102, 104, 110, 111, 116, 120, 124, 126, 126, 129, 137, 147, 148, 152, 154, 161, 162, 167, 167, 172, 175, 191, 191, 201, 229, 239, 243, 252], "ζ = 1/2*": [-34, 17, 29, 32, 37, 43, 49, 53, 54, 64, 68, 75, 76, 79, 84, 87, 93, 93, 99, 102, 104, 105, 106, 111, 118, 121, 123, 124, 126, 130, 133, 140, 143, 150, 156, 162, 166, 168, 168, 175, 181, 191, 191, 197, 230, 240, 241, 251], "ζ = 1": [-35, 24, 26, 47, 50, 52, 58, 58, 60, 62, 65, 68, 69, 81, 82, 84, 85, 93, 98, 100, 103, 104, 105, 112, 121, 121, 122, 123, 125, 128, 128, 141, 143, 145, 159, 162, 168, 168, 172, 177, 180, 191, 191, 195, 232, 240, 242, 249]}, "(0, 0, ζ)": {"ζ = 0": [-20, 0, 0, 0, 39, 44, 49, 49, 52, 59, 72, 79, 82, 85, 87, 89, 90, 97, 99, 99, 102, 104, 110, 111, 117, 120, 120, 124, 126, 126, 131, 148, 152, 154, 159, 161, 161, 167, 167, 175, 182, 184, 191, 191, 239, 242, 243, 244], "ζ = 1/4*": [-17, 7, 12, 21, 36, 36, 43, 49, 56, 65, 70, 78, 81, 86, 86, 86, 90, 96, 98, 99, 104, 105, 109, 112, 113, 120, 124, 124, 125, 127, 134, 147, 149, 153, 160, 161, 164, 167, 167, 173, 183, 184, 191, 191, 239, 241, 244, 244], "ζ = 1/2": [-2, -2, 24, 24, 36, 36, 39, 39, 64, 64, 74, 74, 81, 81, 86, 86, 93, 93, 98, 98, 107, 107, 108, 108, 116, 116, 125, 125, 128, 128, 140, 140, 151, 151, 160, 160, 167, 167, 169, 169, 184, 184, 191, 191, 240, 240, 245, 245]}}, "density_of_states": {"bin_width_cm-1": 20, "percent_of_modes": [1, 2, 7, 11, 14, 15, 14, 8, 10, 5, 2, 7, 1], "percent_imaginary": 3.1}, "mean_frequency_cm-1": null, "zero_point_energy_meV_per_atom": null, "vibrational_entropy_J_per_K_mol_atoms": null, "isochoric_heat_capacity_J_per_K_mol_atoms": null}, "ground_state": {"method": "r²SCAN+rVV10", "program": "our DFT code", "energy_above_hull_meV_per_atom": 39, "magnetic_order": "antiferromagnetic"}, "notes_on_the_results": {"notes": ["There are imaginary modes at 8 of the 8 wavevectors that were calculated. The lowest calculated mode is 37i cm⁻¹ at Γ. It has 65% of its kinetic energy on Se and 30% on Ba. Se moves furthest. So the crystal would distort at 0 K, unless zero-point motion prevents it. Heat can make such a structure stable, which harmonic phonons can't show.", "The sums over the modes don't count as values, since they need every mode to be real. With every imaginary mode, which is 3.1% of all, taken as a real one of the same size, the sums over the zone give a mean frequency of 122 cm⁻¹, a zero-point energy of 22.7 meV per atom, and at 298 K an entropy of 41.8 and a heat capacity of 24.1 J/(K·mol of atoms).", "The forces are those of its calculated antiferromagnetic order at 0 K."]}, "run_times": {"this_property": ["Our DFT code, r²SCAN+rVV10 single point, 124 runs (spin-polarised): from 40 s (32 atoms, 32 k-points) to 2.4 min (64 atoms, 16 k-points) on 16 vCPUs, summing to 3.1 h.", "Our DFT code, PBEsol+U single point (32 atoms, 12 k-points, spin-polarised): 40 s on 4 vCPUs (AMD EPYC).", "Our DFT code, PBEsol+U single point (32 atoms, 48 k-points, spin-polarised): 26 s on 16 vCPUs (AMD EPYC).", "Our DFT code, PBEsol+U relaxation (32 atoms, 12 k-points, spin-polarised, 5 steps): 24 s on 16 vCPUs (AMD EPYC).", "Our DFT code, PBEsol+U single point with band energies, 3 runs (32 atoms, 48 k-points, spin-polarised): from 59 s (bands at 20 k-points) to 83 s (bands at 49 k-points) on 16 vCPUs (AMD EPYC), summing to 3.4 min.", "Our DFT code, PBEsol+U DFPT permittivity and Born charges with their ground state (32 atoms, 20 k-points, further k-points of its own for the field's response, spin-polarised): 4.3 min on 16 vCPUs (AMD EPYC).", "phonopy, phonon spectrum and thermal properties from given force constants (16 atoms): 4 s on 4 vCPUs (AMD EPYC).", "phonopy, phonon density of states from given force constants (16 atoms): 2 s on 4 vCPUs (AMD EPYC).", "phonopy, phonon dispersion from given force constants (16 atoms): 2 s on 4 vCPUs (AMD EPYC).", "Together these used 52 vCPU-hours."]}}